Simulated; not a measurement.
{"formula": "Pb2InUS6", "space_group": "R3", "property": "band gap", "method": {"name": "HSE06, without phonons or spin–orbit coupling", "program": "dft", "known_error": "We have no test on such magnets, and in our tests on four magnetic dioxides of actinides HSE06 missed the measured gap by 0.3 eV on average."}, "notes": ["Whether the gap is direct is judged in the zone of the magnetic cell, which is twice as large as the crystal's primitive cell and folds its bands.", "Spin–orbit coupling, which is left out, splits a partly filled f shell, and may change this gap markedly.", "The remaining notes are on the crystal's structure and ground state.", "A partly filled 5f shell has several states in r²SCAN, and a calculation can end in one that is up to 0.1 eV per atom above the lowest, with another gap and another ranking of the magnetic orders.", "The ground state's moments on uranium are the spins alone, without the orbital moments that spin–orbit coupling brings. The real moments on uranium, and their order, may be quite different, or they may vanish.", "r²SCAN puts the filled 5f levels of uranium too high and the empty ones too low, so the real gap may be much wider than r²SCAN's.", "r²SCAN+rVV10 can choose the wrong magnetic order, or give one to a crystal that really has none."], "structure": {"cell": {"a": 7.074, "c": 17.607}, "sites": [["Pb", "3a", 0, 0, 0], ["Pb", "3a", 0, 0, 0.497], ["In", "3a", 0, 0, 0.2144], ["U", "3a", 0, 0, 0.7108], ["S", "9b", 0.0732, 0.7245, 0.2853], ["S", "9b", 0.0775, 0.3454, 0.7865]], "relaxed_in": "r²SCAN+rVV10", "starting_structure": "a calculated one from the Alexandria database"}, "values": {"band_gap_eV": 1.96, "gap_type": "indirect", "least_direct_gap_eV": 2.04, "band_gap_with_spin_orbit_eV": null}, "ground_state": {"method": "r²SCAN+rVV10", "program": "dft", "energy_above_hull_meV_per_atom": 62, "band_gap_eV": 1.16, "band_gap_with_spin_orbit_eV": 0.98, "magnetic_order": "antiferromagnetic"}, "notes_on_the_results": {"notes": ["HSE06 with spin–orbit coupling isn't set up here for magnets. The change that the coupling makes in r²SCAN+rVV10 would leave a gap of 1.78 eV, but what it does to this partly filled shell there needn't hold in HSE06.", "The remaining notes are on the crystal's structure and ground state.", "The spins lie 7.1 Å or more apart and hardly couple, so they would be paramagnetic at all but the lowest temperatures."]}, "run_times": {"this_property": ["HSE06 single point with band energies (20 atoms, 16 k-points, bands at 2 k-points, spin-polarised): 6.5 min on 16 vCPUs (Intel Xeon).", "HSE06 single point with band energies (20 atoms, 16 k-points, bands at 2 k-points, spin-polarised): 4.2 min on 32 vCPUs (Intel Xeon).", "PBEsol+U single point, 2 runs (20 atoms, 4 k-points, spin-polarised): 11 to 20 s each on 4 vCPUs (Intel Xeon).", "PBEsol+U search for the lowest filling of the orbitals (20 atoms, 4 k-points, spin-polarised, light settings): 22 s on 4 vCPUs (Intel Xeon).", "Together these used 4.0 vCPU-hours."]}}